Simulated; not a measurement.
{"formula": "Zr2Ag2Zn15", "space_group": "R-3m", "property": "optical response and colour of a metal", "method": {"name": "r²SCAN", "program": "dft", "known_error": "In our tests on 21 metals, its reflectance near 633 nm missed the measured one by 4 percentage points in the median, but by 19 to 28 in copper, TiN and AuAl₂, and in an earlier test by 38 in VN."}, "notes": ["The spectrum is that of independent particles, without local fields or spin–orbit coupling. The free electrons' damping isn't calculated, but taken as 0.1 eV. The transitions between bands are smeared by 0.1 eV, and their lifetimes, which would smooth peaks and dips, are left out.", "A reflectance is a flat surface's at normal incidence, and the colour is that of its mirror reflection in daylight. They and ε are means over polarisations. The film is free-standing and has that mean ε, and the sunlight is AM1.5G. The sphere is far smaller than the wavelength, and a value for a range is a mean over photon energy. The dip is the lowest clear local minimum from 390 to 750 nm, and its place is only rough.", "The lowest plasmon is taken as the first energy at which ε₁ rises through zero with an ε₂ under 2, or under 5 if that zero is sharp. The strongest peak of energy loss can lie far higher. Over 8 eV ε₁ often grazes zero, so the plasmon can be many eV wide, and another zero could have counted. Its energy hasn't been tested against measurement."], "structure": {"cell": {"a": 8.785, "c": 12.821}, "sites": [["Zr", "6c", 0, 0, 0.3447], ["Ag", "6c", 0, 0, 0.1079], ["Zn", "9d", 0.5, 0, 0.5], ["Zn", "18f", 0.3026, 0, 0], ["Zn", "18h", 0.1602, 0.8398, 0.4854]], "relaxed_in": "r²SCAN", "starting_structure": "a calculated one from the Alexandria database"}, "values": {"unscreened_plasma_energy_of_free_electrons_eV": 3.8, "least_unscreened_plasma_energy_over_polarisations_eV": 3.75, "polarisation_of_plasmon_and_onset": "none, as they are those of the mean ε", "lowest_plasmon_eV": 12.93, "interband_onset_eV": null, "reflectance_percent": {"450 nm": 53, "550 nm": 49, "633 nm": 51, "650 nm": 53}, "permittivity_at_633_nm": {"ε1": 1.1, "ε2": 18}, "dip_in_reflectance": {"wavelength_nm": 580, "reflectance_percent": 49}, "interband_ε2": {"0.5 eV": 81, "0.75 eV": 59, "1 eV": 37, "1.25 eV": 30, "1.5 eV": 25, "2 eV": 18, "3 eV": 24, "5 eV": 7.0}, "colour_CIELAB": {"L*": 76, "a*": 2, "b*": -4, "C*": 4}, "sunlight_absorbed_by_an_opaque_piece_percent": 41, "daylight_through_a_10_nm_film_percent": 23, "width_of_hyperbolic_range_eV": 0.0, "absorption_of_a_small_sphere_in_water_um2_per_um3": {"400 to 700 nm": 11, "700 to 1350 nm": 5.2}, "mean_interband_ε2_from_800_to_2500_nm": 43}, "ground_state": {"method": "r²SCAN", "program": "dft", "energy_above_hull_meV_per_atom": 8, "magnetic_order": "none"}, "notes_on_the_results": {"notes": ["The free electrons' plasma energy is 3.80 eV (3.7 across c and 3.9 along c). The mean ε₁ first rises through zero at 1.88 eV, but with an ε₂ of 20 that is too damped to count as a plasmon. The lowest zero that is sharp, or has little loss, is the plasmon at 12.93 eV.", "Up to 8 eV, the mean ε₂ of the transitions between bands has a local peak of 25 at 3.0 eV. It is already over 1 at 0.3 eV, the lowest energy that is looked at, so no onset is given. A clear window, in which it stays under 1 just above the plasmon, is looked for only where the plasmon lies under 5 eV.", "The absorption of a small sphere of it in water has no strong, clear peak between 0.5 and 5 eV, but rises to 51 μm² per μm³ by 5 eV. The sphere's plasmon needs ε₁ near −3.5 and a small ε₂.", "From 1.66 eV to 1.77 eV, ε₁ is negative for one polarisation and positive for another. But to count as hyperbolic it has to be larger in size than ε₂ in both, and no such range is 0.05 eV wide. Within that stretch it comes nearest at 1.72 eV, where ε is 0.23 + 23i across c and −2.0 + 20i along c."]}, "run_times": {"this_property": ["r²SCAN single point with independent-particle optics (19 atoms, 200 k-points, 219 bands, k·p interpolation between the k-points): 2.2 min on 4 vCPUs (AMD EPYC)."]}}